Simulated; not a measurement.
{"material": "amorphous Ti₀.₉Y₀.₁O₁.₉₅ on SiGe₃", "family": "amorphous insulators on silicon, germanium and other cubic channels", "design": {"channel": "SiGe3", "host": "Ti", "guest": "Y", "share": 0.1, "nitrogen": 0}, "what": "one periodic stack of amorphous Ti₀.₉Y₀.₁O₁.₉₅ and SiGe₃(001), with two interfaces", "formula": "Ti37Y4Ge64O96Si24", "method": "A stack is periodic, with two abrupt interfaces on SiGe₃(001), and has no native oxide, interlayer, hydrogen or fixed charge. The insulator has just enough extra anions to take the electrons of the faces' cut bonds. The channel is an unstrained, ordered cell of eight atoms, and not a random alloy. The insulator was melted and quenched between the faces by the learned potential PET-MAD, with every mass set to 25 u, under restraints that keep the channel whole, its back bonds free of anions, the anions apart and the film unpolarised. Then r²SCAN relaxed it for up to about eight steps at one k-point, with the channel's inner planes held, and lined up the two sides by the potentials at their atoms. The insulator's edges are medians over 6 cells of the glass alone, which PET-MAD quenched and r²SCAN relaxed. They are from PBE0 with 1/ε∞ of exact exchange, in one snapshot of PET-MAD's zero-point and 300 K vibrations. The channel's edges are HSE06's at r²SCAN's lattice, with the valence edge raised as spin–orbit coupling raises r²SCAN's. The code is our DFT code, but for the channel's lattice and spin–orbit shift and the glass's ε∞, which are VASP's.", "check_against_measurements": {"summary": "This method failed its check, against internal photoemission from one group on 12 channels and photoemission from seven groups on silicon. Between channels, a change in the insulator's conduction edge over the channel's valence edge was 0.68 eV off (root mean square), where 0.5 was allowed and predicting no change gives 0.70. A change of insulator was 0.69 eV off for electrons, against 0.64, and 0.87 for holes, against 0.92. Without silica, both were about twice as far off as predicting no change. Against internal photoemission, the conduction edges of insulators other than silica lay 0.5 eV too low on silicon, on average, and 0.5 eV too high on germanium. Barriers for holes were 0.7 eV too high on average, and Al₂O₃'s and HfO₂'s on silicon 0.9 to 2.3 eV too high. Nine of the alloy channels weren't compared, SiGe among them. The channel's gap, which the barrier for electrons subtracts, is unchecked, as are the density, the permittivity and the bonds.", "properties": {}}, "caveats": ["The potential feels no long-range field, and it sets where the ions near the interface end up, and so the interface's dipole. Melting eight pairs again in r²SCAN moved their mean barriers by up to 0.7 eV, and the standard errors leave that out.", "A stack has a gap if r²SCAN gives it over 0.3 eV at its one k-point. The others are averaged in, and the mean is unsound if they are the majority.", "By our own rule, a cell is partly crystallised if its cations' strongest Bragg peak is over half a perfect crystal's. Glassy ones have 0.15 to 0.4 of it, and some lie between.", "The hybrid's gaps of these glasses can miss those of real films by about 2 eV either way. Silica's is 9.9 eV against a measured 8.9 (Afanas'ev and Stesmans, 2000)."], "this_stack": {"electron_barrier_ev": 0.8, "hole_barrier_ev": 3.043, "r2scan_gap_at_one_k_point_ev": 1.091}, "mean_of_all_stacks": {"electron_barrier_ev": 0.884, "hole_barrier_ev": 2.958, "percent_with_a_gap": 100.0}, "partly_crystallised": false, "strongest_bragg_peak_of_the_cations": 0.235, "mean_atom_of_the_channel_faces": {"bonds_to_insulator_anions": 2.125, "bonds_to_insulator_cations": 0.0, "bonds_along_the_face": 0.0, "share_with_under_four_bonds": 0.0}, "largest_force_left_ev_angstrom": 0.372, "quench_ps": 14.4, "structure_from_learned_potential": {"lattice_angstrom": [[11.229, 0.0, 0.0], [0.0, 11.229, 0.0], [0.0, 0.0, 30.33]], "sites_fractional": [["Ge", 0.0352, 0.0215, 0.4612], ["Ge", 0.2672, 0.2498, 0.4703], ["Ge", 0.9769, 0.4673, 0.4629], ["Ge", 0.2683, 0.7662, 0.4605], ["Ge", 0.4824, 0.9822, 0.4549], ["Ge", 0.7642, 0.2552, 0.4582], ["Ge", 0.4909, 0.4646, 0.4638], ["Ge", 0.7512, 0.7688, 0.4599], ["Ge", 0.3706, 0.1298, 0.4147], ["Ge", 0.3776, 0.6136, 0.4194], ["Ge", 0.8815, 0.1177, 0.4155], ["Ge", 0.8714, 0.6203, 0.4188], ["Si", 0.1336, 0.3694, 0.4209], ["Si", 0.127, 0.8723, 0.415], ["Si", 0.6275, 0.3704, 0.4137], ["Si", 0.6225, 0.8736, 0.4112], ["Si", 0.2477, 0.9991, 0.3706], ["Si", 0.2475, 0.4963, 0.3731], ["Si", 0.7505, 0.9983, 0.3703], ["Si", 0.7483, 0.5, 0.371], ["Ge", 0.0058, 0.2521, 0.3718], ["Ge", 0.998, 0.7479, 0.3719], ["Ge", 0.5009, 0.2496, 0.3696], ["Ge", 0.4962, 0.7441, 0.3704], ["Ge", 0.1264, 0.1236, 0.3239], ["Ge", 0.3736, 0.3764, 0.3239], ["Ge", 0.1264, 0.6236, 0.3239], ["Ge", 0.3736, 0.8764, 0.3239], ["Ge", 0.6264, 0.1236, 0.3239], ["Ge", 0.8736, 0.3764, 0.3239], ["Ge", 0.6264, 0.6236, 0.3239], ["Ge", 0.8736, 0.8764, 0.3239], ["Ge", 0.0014, 0.9986, 0.2766], ["Ge", 0.2486, 0.2514, 0.2766], ["Ge", 0.0014, 0.4986, 0.2766], ["Ge", 0.2486, 0.7514, 0.2766], ["Ge", 0.5014, 0.9986, 0.2766], ["Ge", 0.7486, 0.2514, 0.2766], ["Ge", 0.5014, 0.4986, 0.2766], ["Ge", 0.7486, 0.7514, 0.2766], ["Ge", 0.3736, 0.1236, 0.2304], ["Ge", 0.3736, 0.6236, 0.2304], ["Ge", 0.8736, 0.1236, 0.2304], ["Ge", 0.8736, 0.6236, 0.2304], ["Si", 0.1264, 0.3764, 0.2304], ["Si", 0.1264, 0.8764, 0.2304], ["Si", 0.6264, 0.3764, 0.2304], ["Si", 0.6264, 0.8764, 0.2304], ["Si", 0.2486, 0.9986, 0.1851], ["Si", 0.2486, 0.4986, 0.1851], ["Si", 0.7486, 0.9986, 0.1851], ["Si", 0.7486, 0.4986, 0.1851], ["Ge", 0.0014, 0.2514, 0.1851], ["Ge", 0.0014, 0.7514, 0.1851], ["Ge", 0.5014, 0.2514, 0.1851], ["Ge", 0.5014, 0.7514, 0.1851], ["Ge", 0.1264, 0.1236, 0.1388], ["Ge", 0.3736, 0.3764, 0.1388], ["Ge", 0.1264, 0.6236, 0.1388], ["Ge", 0.3736, 0.8764, 0.1388], ["Ge", 0.6264, 0.1236, 0.1388], ["Ge", 0.8736, 0.3764, 0.1388], ["Ge", 0.6264, 0.6236, 0.1388], ["Ge", 0.8736, 0.8764, 0.1388], ["Ge", 0.0002, 0.0054, 0.0909], ["Ge", 0.2416, 0.2538, 0.0906], ["Ge", 0.9944, 0.5078, 0.089], ["Ge", 0.2486, 0.7509, 0.0894], ["Ge", 0.4999, 0.0033, 0.0924], ["Ge", 0.7418, 0.2587, 0.091], ["Ge", 0.5032, 0.5048, 0.0884], ["Ge", 0.7481, 0.7487, 0.0889], ["Ge", 0.3712, 0.1254, 0.0472], ["Ge", 0.3751, 0.6291, 0.0394], ["Ge", 0.865, 0.1305, 0.0461], ["Ge", 0.8602, 0.618, 0.0363], ["Si", 0.1221, 0.3858, 0.0437], ["Si", 0.1284, 0.8847, 0.0456], ["Si", 0.6387, 0.3934, 0.0414], ["Si", 0.6269, 0.8867, 0.0462], ["Si", 0.2661, 0.9912, 0.0], ["Si", 0.2741, 0.4724, 0.9984], ["Si", 0.7685, 0.9862, 0.0007], ["Si", 0.7493, 0.4914, 0.9727], ["Ge", 0.9615, 0.2843, 0.0001], ["Ge", 0.9815, 0.7818, 0.9995], ["Ge", 0.4885, 0.27, 0.0056], ["Ge", 0.4826, 0.7951, 0.9964], ["O", 0.3639, 0.8971, 0.9804], ["O", 0.8154, 0.5906, 0.9405], ["O", 0.4804, 0.4886, 0.763], ["O", 0.0419, 0.6088, 0.6034], ["O", 0.5307, 0.0301, 0.5075], ["O", 0.7185, 0.4253, 0.7521], ["O", 0.8806, 0.1169, 0.7376], ["Ti", 0.771, 0.1787, 0.6945], ["O", 0.3884, 0.3966, 0.8903], ["O", 0.3354, 0.3044, 0.8066], ["O", 0.338, 0.8957, 0.7989], ["Ti", 0.1175, 0.1387, 0.916], ["Ti", 0.321, 0.758, 0.5641], ["O", 0.846, 0.3762, 0.9666], ["O", 0.1703, 0.8025, 0.6053], ["O", 0.5806, 0.0026, 0.6087], ["Ti", 0.7448, 0.0301, 0.7803], ["O", 0.1563, 0.1131, 0.4788], ["O", 0.8695, 0.8915, 0.987], ["Ti", 0.4277, 0.6272, 0.6431], ["O", 0.1201, 0.0313, 0.6245], ["Ti", 0.5771, 0.422, 0.7225], ["Ti", 0.3847, 0.2528, 0.5775], ["O", 0.6027, 0.2594, 0.6988], ["O", 0.1786, 0.6533, 0.8782], ["O", 0.0294, 0.8313, 0.8449], ["Ti", 0.7412, 0.9499, 0.6193], ["O", 0.5763, 0.6111, 0.61], ["Ti", 0.3594, 0.2522, 0.8615], ["Y", 0.2573, 0.7685, 0.7453], ["O", 0.7874, 0.0874, 0.6463], ["O", 0.5558, 0.0437, 0.7935], ["O", 0.495, 0.8098, 0.8494], ["O", 0.2805, 0.2161, 0.5303], ["O", 0.3331, 0.121, 0.6092], ["O", 0.839, 0.8944, 0.4762], ["Ti", 0.8894, 0.8927, 0.5352], ["Y", 0.0119, 0.4992, 0.8129], ["Ti", 0.8204, 0.4681, 0.708], ["Ti", 0.5263, 0.1528, 0.7423], ["Ti", 0.6411, 0.2797, 0.8329], ["O", 0.6348, 0.6357, 0.878], ["O", 0.3097, 0.6132, 0.6016], ["O", 0.0869, 0.7477, 0.6812], ["O", 0.3689, 0.884, 0.4716], ["Ti", 0.1683, 0.6517, 0.6392], ["O", 0.9139, 0.7991, 0.757], ["Ti", 0.891, 0.329, 0.9005], ["Ti", 0.9437, 0.603, 0.559], ["O", 0.5815, 0.985, 0.8853], ["Ti", 0.4598, 0.9769, 0.8338], ["O", 0.996, 0.2259, 0.947], ["O", 0.0479, 0.7776, 0.9465], ["O", 0.1086, 0.6493, 0.7619], ["O", 0.3846, 0.3641, 0.4839], ["O", 0.8685, 0.3598, 0.4775], ["Ti", 0.9531, 0.1777, 0.8085], ["Y", 0.1947, 0.0482, 0.5535], ["Ti", 0.8742, 0.8189, 0.8191], ["O", 0.4398, 0.4802, 0.6756], ["O", 0.3343, 0.3689, 0.6108], ["O", 0.3389, 0.9646, 0.6714], ["O", 0.1632, 0.4987, 0.6619], ["O", 0.884, 0.6521, 0.8289], ["O", 0.4591, 0.7037, 0.538], ["Ti", 0.5996, 0.63, 0.5468], ["O", 0.1965, 0.0696, 0.9636], ["Ti", 0.2326, 0.0892, 0.6675], ["O", 0.6941, 0.7269, 0.512], ["O", 0.9674, 0.2151, 0.8666], ["O", 0.7373, 0.2424, 0.8955], ["Ti", 0.1961, 0.4848, 0.8922], ["O", 0.5979, 0.4268, 0.8496], ["Ti", 0.3461, 0.7213, 0.8522], ["O", 0.8382, 0.4465, 0.865], ["O", 0.5423, 0.2252, 0.5694], ["Ti", 0.734, 0.6384, 0.6393], ["Ti", 0.044, 0.885, 0.6373], ["Ti", 0.5261, 0.4984, 0.8958], ["O", 0.7714, 0.1777, 0.8113], ["O", 0.0167, 0.9881, 0.5211], ["O", 0.1286, 0.0747, 0.714], ["O", 0.2036, 0.4714, 0.8295], ["O", 0.525, 0.2021, 0.9542], ["O", 0.715, 0.0478, 0.9571], ["Ti", 0.4244, 0.9513, 0.6186], ["Ti", 0.9828, 0.6774, 0.7265], ["O", 0.5605, 0.2748, 0.7805], ["O", 0.1131, 0.1088, 0.8026], ["O", 0.3738, 0.146, 0.7309], ["O", 0.2239, 0.7392, 0.5158], ["O", 0.3741, 0.372, 0.9891], ["O", 0.6208, 0.4717, 0.9465], ["Ti", 0.6195, 0.8169, 0.8913], ["O", 0.2641, 0.8577, 0.8753], ["O", 0.0464, 0.4388, 0.8923], ["O", 0.0118, 0.309, 0.7832], ["O", 0.3192, 0.6872, 0.6826], ["O", 0.216, 0.2484, 0.8928], ["O", 0.9309, 0.5266, 0.747], ["O", 0.7879, 0.5951, 0.5829], ["O", 0.9452, 0.7436, 0.5307], ["O", 0.9142, 0.8871, 0.6016], ["O", 0.3408, 0.926, 0.5641], ["Ti", 0.1916, 0.9709, 0.8252], ["O", 0.9116, 0.9954, 0.7998], ["O", 0.2576, 0.4242, 0.7372], ["O", 0.7161, 0.1876, 0.5073], ["O", 0.6678, 0.0575, 0.7254], ["O", 0.1309, 0.9027, 0.7704], ["O", 0.7528, 0.9799, 0.5579], ["O", 0.67, 0.5231, 0.6819], ["O", 0.7246, 0.8824, 0.8032], ["Ti", 0.7927, 0.6201, 0.8809], ["O", 0.9623, 0.9315, 0.6874], ["Ti", 0.0041, 0.9811, 0.7413], ["Ti", 0.2863, 0.4044, 0.6697], ["Ti", 0.3297, 0.4743, 0.7858], ["O", 0.5639, 0.7854, 0.9458], ["O", 0.5747, 0.5025, 0.5118], ["O", 0.5255, 0.1997, 0.8648], ["Ti", 0.115, 0.8013, 0.8933], ["Y", 0.2008, 0.2351, 0.7546], ["O", 0.8447, 0.3216, 0.6831], ["O", 0.786, 0.7967, 0.8812], ["O", 0.7152, 0.8002, 0.6421], ["O", 0.441, 0.7944, 0.6205], ["O", 0.2191, 0.5147, 0.9526], ["O", 0.3343, 0.6492, 0.7976], ["O", 0.1076, 0.009, 0.8828], ["O", 0.3309, 0.0775, 0.8453], ["Ti", 0.6266, 0.1324, 0.9169], ["O", 0.4102, 0.6181, 0.8897], ["Ti", 0.627, 0.1017, 0.5452], ["O", 0.2268, 0.2536, 0.6777], ["O", 0.8696, 0.6172, 0.6756], ["O", 0.0105, 0.5073, 0.5172]]}, "structure_after_r2scan": {"lattice_angstrom": [[11.229, 0.0, 0.0], [0.0, 11.229, 0.0], [0.0, 0.0, 30.33]], "sites_fractional": [["Ge", 0.0368, 0.0228, 0.4586], ["Ge", 0.2626, 0.2579, 0.4681], ["Ge", 0.9763, 0.4686, 0.4586], ["Ge", 0.2685, 0.7686, 0.4596], ["Ge", 0.4839, 0.981, 0.4544], ["Ge", 0.7675, 0.2588, 0.4574], ["Ge", 0.4916, 0.4644, 0.4646], ["Ge", 0.7515, 0.7681, 0.4589], ["Ge", 0.3737, 0.1326, 0.416], ["Ge", 0.3775, 0.6135, 0.4207], ["Ge", 0.8802, 0.1185, 0.4152], ["Ge", 0.8697, 0.6214, 0.4174], ["Si", 0.1324, 0.373, 0.4186], ["Si", 0.128, 0.8722, 0.4143], ["Si", 0.6269, 0.3704, 0.4146], ["Si", 0.623, 0.8736, 0.4112], ["Si", 0.2499, 0.0013, 0.3705], ["Si", 0.2495, 0.4985, 0.372], ["Si", 0.7508, 0.9982, 0.3697], ["Si", 0.7463, 0.4994, 0.3705], ["Ge", 0.0055, 0.2515, 0.3707], ["Ge", 0.9983, 0.7489, 0.3709], ["Ge", 0.5018, 0.2506, 0.3691], ["Ge", 0.4966, 0.7434, 0.3703], ["Ge", 0.1264, 0.1236, 0.3239], ["Ge", 0.3736, 0.3764, 0.3239], ["Ge", 0.1264, 0.6236, 0.3239], ["Ge", 0.3736, 0.8764, 0.3239], ["Ge", 0.6264, 0.1236, 0.3239], ["Ge", 0.8736, 0.3764, 0.3239], ["Ge", 0.6264, 0.6236, 0.3239], ["Ge", 0.8736, 0.8764, 0.3239], ["Ge", 0.0014, 0.9986, 0.2766], ["Ge", 0.2486, 0.2514, 0.2766], ["Ge", 0.0014, 0.4986, 0.2766], ["Ge", 0.2486, 0.7514, 0.2766], ["Ge", 0.5014, 0.9986, 0.2766], ["Ge", 0.7486, 0.2514, 0.2766], ["Ge", 0.5014, 0.4986, 0.2766], ["Ge", 0.7486, 0.7514, 0.2766], ["Ge", 0.3736, 0.1236, 0.2304], ["Ge", 0.3736, 0.6236, 0.2304], ["Ge", 0.8736, 0.1236, 0.2304], ["Ge", 0.8736, 0.6236, 0.2304], ["Si", 0.1264, 0.3764, 0.2304], ["Si", 0.1264, 0.8764, 0.2304], ["Si", 0.6264, 0.3764, 0.2304], ["Si", 0.6264, 0.8764, 0.2304], ["Si", 0.2486, 0.9986, 0.1851], ["Si", 0.2486, 0.4986, 0.1851], ["Si", 0.7486, 0.9986, 0.1851], ["Si", 0.7486, 0.4986, 0.1851], ["Ge", 0.0014, 0.2514, 0.1851], ["Ge", 0.0014, 0.7514, 0.1851], ["Ge", 0.5014, 0.2514, 0.1851], ["Ge", 0.5014, 0.7514, 0.1851], ["Ge", 0.1264, 0.1236, 0.1388], ["Ge", 0.3736, 0.3764, 0.1388], ["Ge", 0.1264, 0.6236, 0.1388], ["Ge", 0.3736, 0.8764, 0.1388], ["Ge", 0.6264, 0.1236, 0.1388], ["Ge", 0.8736, 0.3764, 0.1388], ["Ge", 0.6264, 0.6236, 0.1388], ["Ge", 0.8736, 0.8764, 0.1388], ["Ge", 0.0002, 0.0036, 0.0922], ["Ge", 0.242, 0.2523, 0.092], ["Ge", 0.9935, 0.5067, 0.0894], ["Ge", 0.2486, 0.749, 0.0909], ["Ge", 0.4973, 0.0048, 0.0939], ["Ge", 0.7437, 0.2558, 0.0923], ["Ge", 0.5039, 0.502, 0.0891], ["Ge", 0.749, 0.7462, 0.0896], ["Ge", 0.3666, 0.1226, 0.0475], ["Ge", 0.3701, 0.6229, 0.0409], ["Ge", 0.8648, 0.1249, 0.0472], ["Ge", 0.8613, 0.616, 0.0356], ["Si", 0.1202, 0.3806, 0.0457], ["Si", 0.1259, 0.8801, 0.0478], ["Si", 0.6386, 0.386, 0.0425], ["Si", 0.6234, 0.884, 0.0499], ["Si", 0.2606, 0.984, 0.0028], ["Si", 0.2699, 0.4652, 0.0005], ["Si", 0.7641, 0.9788, 0.0043], ["Si", 0.7565, 0.48, 0.978], ["Ge", 0.9667, 0.2741, 0.0025], ["Ge", 0.9824, 0.7796, 0.0015], ["Ge", 0.4868, 0.2663, 0.0083], ["Ge", 0.4761, 0.7913, 0.0037], ["O", 0.3595, 0.8898, 0.9845], ["O", 0.822, 0.5626, 0.9386], ["O", 0.4888, 0.4919, 0.7684], ["O", 0.0439, 0.5834, 0.5989], ["O", 0.5402, 0.0233, 0.5072], ["O", 0.7205, 0.4452, 0.7482], ["O", 0.9523, 0.1443, 0.7375], ["Ti", 0.8319, 0.1597, 0.6979], ["O", 0.3942, 0.3916, 0.896], ["O", 0.3478, 0.306, 0.8125], ["O", 0.3559, 0.9001, 0.7959], ["Ti", 0.1206, 0.1279, 0.9155], ["Ti", 0.3215, 0.7726, 0.562], ["O", 0.8527, 0.3637, 0.9708], ["O", 0.1674, 0.8049, 0.6027], ["O", 0.5945, 0.0199, 0.6052], ["Ti", 0.751, 0.0195, 0.7877], ["O", 0.158, 0.1151, 0.4755], ["O", 0.8652, 0.8845, 0.9911], ["Ti", 0.4367, 0.6643, 0.6442], ["O", 0.1266, 0.0368, 0.6237], ["Ti", 0.5715, 0.4476, 0.7198], ["Ti", 0.3819, 0.2763, 0.5691], ["O", 0.554, 0.2935, 0.7052], ["O", 0.1696, 0.6577, 0.8826], ["O", 0.9947, 0.8091, 0.8488], ["Ti", 0.7527, 0.9494, 0.6173], ["O", 0.5804, 0.6312, 0.6084], ["Ti", 0.3802, 0.2512, 0.8675], ["Y", 0.2716, 0.7572, 0.7509], ["O", 0.8155, 0.0703, 0.6483], ["O", 0.5773, 0.0319, 0.7934], ["O", 0.4859, 0.8071, 0.8558], ["O", 0.2558, 0.2393, 0.5289], ["O", 0.3297, 0.1411, 0.6008], ["O", 0.8461, 0.89, 0.4747], ["Ti", 0.8939, 0.8945, 0.5328], ["Y", 0.0128, 0.5002, 0.8112], ["Ti", 0.8208, 0.4635, 0.7039], ["Ti", 0.5486, 0.1749, 0.7493], ["Ti", 0.6816, 0.294, 0.844], ["O", 0.6249, 0.64, 0.8852], ["O", 0.3148, 0.6335, 0.6044], ["O", 0.0929, 0.7396, 0.6767], ["O", 0.3663, 0.8885, 0.4712], ["Ti", 0.159, 0.6475, 0.631], ["O", 0.8918, 0.7439, 0.7508], ["Ti", 0.9071, 0.3185, 0.9013], ["Ti", 0.943, 0.598, 0.5541], ["O", 0.5809, 0.9814, 0.8877], ["Ti", 0.4754, 0.9706, 0.8338], ["O", 0.0101, 0.2229, 0.9492], ["O", 0.043, 0.784, 0.947], ["O", 0.1121, 0.6415, 0.7625], ["O", 0.3889, 0.3628, 0.4881], ["O", 0.8701, 0.3638, 0.4776], ["Ti", 0.9748, 0.1811, 0.8102], ["Y", 0.1887, 0.0653, 0.5504], ["Ti", 0.8719, 0.7926, 0.808], ["O", 0.4444, 0.5097, 0.6773], ["O", 0.3478, 0.3822, 0.6104], ["O", 0.3724, 0.0013, 0.6649], ["O", 0.1861, 0.5157, 0.6664], ["O", 0.8611, 0.6301, 0.832], ["O", 0.4571, 0.7125, 0.5354], ["Ti", 0.5961, 0.6385, 0.5453], ["O", 0.1896, 0.0518, 0.9639], ["Ti", 0.2485, 0.1029, 0.6611], ["O", 0.6975, 0.7312, 0.5123], ["O", 0.9911, 0.1989, 0.871], ["O", 0.7495, 0.2283, 0.9022], ["Ti", 0.1803, 0.4978, 0.8944], ["O", 0.6072, 0.4291, 0.8603], ["Ti", 0.345, 0.7098, 0.8595], ["O", 0.8367, 0.3778, 0.8513], ["O", 0.5332, 0.2276, 0.5623], ["Ti", 0.7423, 0.6381, 0.6357], ["Ti", 0.0527, 0.8896, 0.6371], ["Ti", 0.5269, 0.4978, 0.9047], ["O", 0.8009, 0.1512, 0.8173], ["O", 0.0169, 0.9937, 0.5191], ["O", 0.174, 0.0679, 0.7136], ["O", 0.2046, 0.4698, 0.8347], ["O", 0.5232, 0.1978, 0.9568], ["O", 0.7084, 0.0357, 0.9605], ["Ti", 0.4346, 0.9779, 0.61], ["Ti", 0.9956, 0.6535, 0.7211], ["O", 0.6056, 0.2722, 0.7916], ["O", 0.1209, 0.0994, 0.8001], ["O", 0.3975, 0.1447, 0.7493], ["O", 0.2239, 0.7421, 0.5151], ["O", 0.3743, 0.3702, 0.991], ["O", 0.621, 0.4717, 0.9541], ["Ti", 0.6108, 0.8148, 0.8997], ["O", 0.2542, 0.8491, 0.8686], ["O", 0.027, 0.4437, 0.8915], ["O", 0.0374, 0.3132, 0.791], ["O", 0.3707, 0.7306, 0.6907], ["O", 0.2325, 0.2241, 0.8964], ["O", 0.9507, 0.5003, 0.7397], ["O", 0.7907, 0.5891, 0.5799], ["O", 0.9517, 0.7438, 0.5322], ["O", 0.9233, 0.8891, 0.6018], ["O", 0.3336, 0.9405, 0.5602], ["Ti", 0.2197, 0.9707, 0.825], ["O", 0.9107, 0.962, 0.7841], ["O", 0.274, 0.4246, 0.7409], ["O", 0.7243, 0.1916, 0.5075], ["O", 0.7088, 0.0948, 0.7316], ["O", 0.1406, 0.8887, 0.7751], ["O", 0.7631, 0.9828, 0.556], ["O", 0.6762, 0.5264, 0.675], ["O", 0.7296, 0.8669, 0.8129], ["Ti", 0.7857, 0.6384, 0.8872], ["O", 0.9892, 0.9313, 0.6923], ["Ti", 0.0431, 0.9916, 0.7427], ["Ti", 0.3084, 0.4165, 0.67], ["Ti", 0.3408, 0.4671, 0.7915], ["O", 0.5574, 0.7823, 0.9533], ["O", 0.5724, 0.5061, 0.5129], ["O", 0.5421, 0.2008, 0.8691], ["Ti", 0.097, 0.8155, 0.8925], ["Y", 0.2264, 0.2321, 0.7555], ["O", 0.8351, 0.3121, 0.6814], ["O", 0.7762, 0.7942, 0.8973], ["O", 0.7252, 0.8029, 0.6409], ["O", 0.4448, 0.819, 0.6146], ["O", 0.2081, 0.5019, 0.9548], ["O", 0.3388, 0.6428, 0.8051], ["O", 0.1099, 0.994, 0.8802], ["O", 0.3482, 0.07, 0.8472], ["Ti", 0.6262, 0.1272, 0.92], ["O", 0.401, 0.6125, 0.9005], ["Ti", 0.6319, 0.105, 0.5432], ["O", 0.258, 0.2596, 0.68], ["O", 0.88, 0.6069, 0.6704], ["O", 0.0167, 0.5119, 0.5122]]}, "definitions": "The barrier for holes is the channel's valence edge less the insulator's, and that for electrons is the insulator's conduction edge less the channel's. By our own rule, the glass's valence edge passes over one filled level for every 20 anions, which in oxides usually puts it 0.2 to 0.7 eV under the highest, and with nitrogen can put it further. Its conduction edge passes over up to as many empty levels that are spread over fewer than ten atoms.", "run_times": ["r²SCAN and HSE06 on the channel's crystal in our DFT code (8 atoms): 227 s on 16 vCPUs (AMD EPYC).", "melt, quench and vibrations of the glass with PET-MAD, 6 runs (106 atoms): 1,101 to 1,842 s each on 4 vCPUs (AMD EPYC, Intel Xeon).", "r²SCAN relaxation of the glass in our DFT code, 6 runs (106 atoms): 194 to 820 s each on 16 vCPUs (Intel Xeon).", "levels of the glass in our DFT code, once with HSE06 and twice with dielectric-dependent PBE0, 6 runs (106 atoms): 251 to 844 s each on 16 vCPUs (AMD EPYC, Intel Xeon).", "melt and quench of the insulator on the channel with PET-MAD, 10 runs (225 atoms): 812 to 1,504 s each on 16 vCPUs (AMD EPYC, Intel Xeon).", "r²SCAN relaxation of the stack in our DFT code, 10 runs (225 atoms): 201 to 910 s each on 16 vCPUs (AMD EPYC, Intel Xeon)."]}